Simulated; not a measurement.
{"formula": "K3NdSi2O7", "space_group": "P6_3/mcm", "property": "lattice thermal conductivity", "of": {"temperature_K": 300}, "method": {"name": "harmonic phonons by finite displacements in r²SCAN", "program": "Our DFT code for the forces and phonopy 4.13 for the interpolation, with our own scripts for the force constants and sums", "known_error": "In our tests of r²SCAN, 11 of 136 crystals with a measured structure had an imaginary mode, and in 7 crystals whose lowest mode was at 20i to 73i cm⁻¹, VASP's lay within 9 cm⁻¹ of it."}, "notes": ["Our tests of these vibrations against measurement had no crystal with a partly filled 4f shell in the core.", "The remaining notes are on the crystal's structure and ground state.", "Nd is calculated as trivalent, with its 4f electrons held in the core, so their moment and levels are left out. Its PAW file is pslibrary's, regenerated with an added f projector that was set by agreement with VASP.", "The gap in r²SCAN is usually too narrow, but the 4f levels that are left out, above all Pr's and Tb's, can really lie inside a wide gap, and make the real one narrower still."], "caution": "The crystal's structure or ground state is in some doubt; see the notes after the results.", "values": {"conductivity_W_per_m_K": null}, "structure": {"cell": {"a": 10.074, "c": 14.613}, "sites": [["K", "2b", 0, 0, 0], ["K", "4c", "1/3", "2/3", 0.25], ["K", "12k", 0.33, 0, 0.088], ["Nd", "2a", 0, 0, 0.25], ["Nd", "4d", "1/3", "2/3", 0], ["Si", "12k", 0.3398, 0, 0.6438], ["O", "6g", 0.6, 0, 0.25], ["O", "12k", 0.1789, 0, 0.6441], ["O", "24l", 0.1525, 0.4739, 0.5946]], "relaxed_in": "r²SCAN", "starting_structure": "a calculated one from the Materials Project"}, "ground_state": {"method": "r²SCAN", "program": "our DFT code", "energy_above_hull_meV_per_atom": 0, "magnetic_order_without_4f_moments": "none"}, "notes_on_the_results": {"notes": ["No conductivity was calculated, since the Boltzmann equation needs every phonon to be real.", "There are imaginary modes at 3 of the 4 wavevectors that were calculated. The lowest calculated mode is 30i cm⁻¹ at Γ. It has 83% of its kinetic energy on O and 10% on K, and moves the atoms mostly perpendicular to c. O moves furthest. So the crystal would distort at 0 K, unless zero-point motion prevents it. Heat can make such a structure stable, which harmonic phonons can't show. The interpolation between the waves goes down to 44i cm⁻¹, which may be its own error.", "The remaining notes are on the crystal's structure and ground state.", "Learned potentials relaxed some other structures of this formula and put them higher, and DFT didn't calculate them, so one may still be lower."]}, "run_times": {"this_property": ["Our DFT code, r²SCAN single point, 107 runs: from 32 s (78 atoms, 24 k-points) to 10 min (156 atoms, 12 k-points) on 16 vCPUs, summing to 7.1 h.", "Our DFT code, r²SCAN DFPT permittivity and Born charges with their ground state (78 atoms, 18 k-points): 22 min on 16 vCPUs (Intel Xeon).", "phonopy, phonon spectrum and thermal properties from given force constants (78 atoms): 20 s on 4 vCPUs (AMD EPYC).", "phonopy, phonon density of states from given force constants (78 atoms): 6 s on 4 vCPUs (AMD EPYC).", "Together these used 119 vCPU-hours."]}}